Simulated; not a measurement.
{"formula": "BaTc2F11", "space_group": "I4/mcm", "property": "band gap", "method": {"name": "HSE06, without phonons or spin–orbit coupling", "program": "dft", "known_error": "In our one test on a magnet of a 4d or 5d metal HSE06's gap was about 2 eV wider than the measured one, and in 44 magnetic insulators of 3d metals it missed by 0.7 eV on average."}, "notes": ["Whether the gap is direct is judged in the zone of the magnetic cell, which is twice as large as the crystal's primitive cell and folds its bands.", "The remaining notes are on the crystal's structure and ground state.", "r²SCAN can choose the wrong magnetic order, or give one to a crystal that really has none."], "caution": "The crystal's structure or ground state is in some doubt; see the notes after the results.", "values": {"band_gap_eV": 0.63, "gap_type": "indirect, but nearly direct", "least_direct_gap_eV": 0.64}, "structure": {"cell": {"a": 9.171, "c": 11.299}, "sites": [["Ba", "4a", 0, 0, 0.25], ["Tc", "8h", 0.1549, 0.6549, 0], ["F", "4d", 0, 0.5, 0], ["F", "8h", 0.2955, 0.7955, 0], ["F", "32m", 0.0523, 0.2402, 0.3802]], "relaxed_in": "r²SCAN", "starting_structure": "a calculated one from the Alexandria database"}, "ground_state": {"method": "r²SCAN", "program": "dft", "energy_above_hull_meV_per_atom": 17, "band_gap_eV": 0.14, "magnetic_order": "antiferromagnetic"}, "notes_on_the_results": {"notes": ["The remaining notes are on the crystal's structure and ground state.", "In its magnetic order, a distortion shifts atoms by up to 0.01 Å, which is averaged out in the structure that is given."]}, "run_times": {"this_property": ["HSE06 single point with band energies, 3 runs (56 atoms, 8 k-points, spin-polarised): from 2.3 min (bands at 4 k-points) to 4.0 min (bands at 5 k-points) on 32 vCPUs (Intel Xeon), summing to 8.9 min.", "PBEsol+U single point (56 atoms, 4 k-points, spin-polarised): 2.6 min on 4 vCPUs (Intel Xeon).", "PBEsol+U search for the lowest filling of the orbitals (56 atoms, 4 k-points, spin-polarised, light settings): 7.4 min on 16 vCPUs (Intel Xeon).", "PBEsol+U single point, 5 runs (56 atoms, 4 k-points, spin-polarised): 36 to 68 s each on 4 vCPUs (Intel Xeon), summing to 4.0 min.", "Together these used 7.1 vCPU-hours."]}}